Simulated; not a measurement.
{"formula": "Mg3PdIn", "space_group": "C2/m", "property": "optical response and colour of a metal", "method": {"name": "r²SCAN", "program": "dft", "known_error": "In our tests on 21 metals, its reflectance near 633 nm missed the measured one by 4 percentage points in the median, but by 19 to 28 in copper, TiN and AuAl₂, and in an earlier test by 38 in VN."}, "notes": ["The spectrum is that of independent particles, without local fields or spin–orbit coupling. The free electrons' damping isn't calculated, but taken as 0.1 eV. The transitions between bands are smeared by 0.1 eV, and their lifetimes, which would smooth peaks and dips, are left out.", "A reflectance is a flat surface's at normal incidence, and the colour is that of its mirror reflection in daylight. They and ε are means over polarisations. The film is free-standing and has that mean ε, and the sunlight is AM1.5G. The sphere is far smaller than the wavelength, and a value for a range is a mean over photon energy. The dip is the lowest clear local minimum from 390 to 750 nm, and its place is only rough.", "The lowest plasmon is taken as the first energy at which ε₁ rises through zero with an ε₂ under 2, or under 5 if that zero is sharp. The strongest peak of energy loss can lie far higher. Over 8 eV ε₁ often grazes zero, so the plasmon can be many eV wide, and another zero could have counted. Its energy hasn't been tested against measurement."], "values": {"unscreened_plasma_energy_of_free_electrons_eV": 5.03, "least_unscreened_plasma_energy_over_polarisations_eV": 4.23, "polarisation_of_plasmon_and_onset": "in the direction in which the crystal conducts best", "lowest_plasmon_eV": 11.29, "interband_onset_eV": null, "reflectance_percent": {"450 nm": 70, "550 nm": 66, "633 nm": 62, "650 nm": 62}, "permittivity_at_633_nm": {"ε1": -8.0, "ε2": 22}, "dip_in_reflectance": {"wavelength_nm": 650, "reflectance_percent": 62}, "interband_ε2": {"0.5 eV": 75, "0.75 eV": 54, "1 eV": 42, "1.25 eV": 37, "1.5 eV": 25, "2 eV": 22, "3 eV": 9.5, "5 eV": 3.0}, "plasmonic_quality_−ε1/ε2_at_633_nm": 0.37, "colour_CIELAB": {"L*": 85, "a*": -1, "b*": -3, "C*": 3}, "sunlight_absorbed_by_an_opaque_piece_percent": 30, "daylight_through_a_10_nm_film_percent": 19, "width_of_hyperbolic_range_eV": 0.0, "absorption_of_a_small_sphere_in_water_um2_per_um3": {"400 to 700 nm": 13, "700 to 1350 nm": 4.5}, "mean_interband_ε2_from_800_to_2500_nm": 44}, "structure": {"cell": {"a": 10.196, "b": 4.572, "c": 8.832, "beta": 92.78}, "sites": [["Mg", "4i", 0.0918, 0, 0.3612], ["Mg", "4i", 0.1293, 0, 0.8991], ["Mg", "4i", 0.3865, 0, 0.3647], ["Pd", "4i", 0.2462, 0, 0.6162], ["In", "4i", 0.4118, 0, 0.8688]], "relaxed_in": "r²SCAN", "starting_structure": "a calculated one from the Alexandria database"}, "ground_state": {"method": "r²SCAN", "program": "dft", "energy_above_hull_meV_per_atom": 21, "magnetic_order": "none"}, "notes_on_the_results": {"notes": ["The free electrons' plasma energy is 5.03 eV (5.6 along b, 5.2 at 21° from c and 4.2 at 18° from a). The plasmon is given for light polarised in the direction in which the crystal conducts best. That polarisation's ε₁ first rises through zero at 1.84 eV, but with an ε₂ of 19 that is too damped to count as a plasmon. The lowest zero that is sharp, or has little loss, is the plasmon at 11.29 eV.", "For light polarised in the direction in which the crystal conducts best, the ε₂ of the transitions between bands is already over 1 at 0.3 eV, the lowest energy that is looked at, so no onset is given. A clear window, in which it stays under 1 just above the plasmon, is looked for only where the plasmon lies under 5 eV.", "At 633 nm, by axis, ε is −20 + 24i at 43° from c, −4.4 + 19i at 40° from a and −0.02 + 22i along b. Depending on the polarisation, the reflectance runs from 55 to 74%, a contrast of 19 points.", "The absorption of a small sphere of it in water has no strong, clear peak between 0.5 and 5 eV, but rises to 171 μm² per μm³ by 5 eV. The sphere's plasmon needs ε₁ near −3.5 and a small ε₂.", "From 0.93 eV to 1.08 eV, ε₁ is negative for one polarisation and positive for another, and that is the widest of several such stretches. But to count as hyperbolic it has to be larger in size than ε₂ in both, and no such range is 0.05 eV wide. Within that stretch it comes nearest at 1.00 eV, where ε is −33 + 30i along b and 3.1 + 55i perpendicular to the bc plane."]}, "run_times": {"this_property": ["r²SCAN single point with independent-particle optics (10 atoms, 300 k-points, 131 bands, k·p interpolation between the k-points): 50 s on 16 vCPUs (AMD EPYC)."]}}